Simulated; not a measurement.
{"material": "Fm-3m Pt(111) on Fd-3m LaNi₂(111)", "family": "joints between two conductors", "design": {"substrate": "LaNi2", "film": "Pt", "fit": 1}, "method": "One abrupt interface between two stoichiometric slabs in vacuum, at 0 K, with the film strained to the substrate. Indices are on the axes of each space group's standard setting. Each crystal was relaxed beforehand in r²SCAN+rVV10 in VASP. The learned potential PET-MAD ranked its faces and endings, and with D3 chose the arrangement, and but for magnetic metals and some other magnets set the film's thinning and inner displacements and each slab's far face, which DFT holds as they are. r²SCAN+rVV10 in our DFT code (PAW, 480 eV, dipole correction) relaxed up to 6 Å on each side of the interface, and the same atoms of each slab alone, for up to three pairs of endings. The values are those of the pair with the highest work of separation less the cost of its two cuts, which is the potential's less what the bare slabs gain in DFT. That pair's bare substrate is then looked up in a table, made once beforehand, of the slabs that this library's calculations relaxed for the same cut of that face. The lowest in the same cell and on the same k-mesh is taken, unless one on another mesh, or in a smaller cell that tiles this one, is clearly lower. Any with more paired anions is passed over. The table's slab is run as it stands, in this cell and on this k-mesh, and here it's 0.27 J/m² lower than the search's own. So the work of separation, the substrate's bare levels and the contact potential are that slab's. The bare film is the search's own, and may not be its lowest.", "check_against_measurements": {"summary": "The works were compared with published values for 30 pairs. The 6 pairs of solid elements, whose values rest on estimated surface energies, were 0.27 J/m² off (root mean square), but the 24 of a metal on a carbide, nitride or boride, mostly measured as liquid drops and then raised by 28% (the median by which the solid metals' calculated surface energies exceed their liquids' measured surface tensions), were 1.3 J/m² too high on average, and their differences hardly beat predicting none (1.15 against 1.26 J/m²). The work functions of 41 faces, nearly all of elements, were 0.31 eV off, and 0.11 eV too low on average. Works between other compounds, and the distance, are unchecked. About a fifth of the library was added after this comparison: most of its magnets, ordered alloys and semimetals, every crystal of over 24 atoms, and those with Pr, Nd or a noble gas.", "properties": {"work of separation": {"bar": "missed, with an error in a change of 1.18 J/m², against a bar of 0.45 and 1.44 for predicting no change", "least_change_taken_as_resolved": "1.45 J/m²"}, "contact potential": {"bar": "missed, with an error in a change of 0.41 eV, against a bar of 0.30 and 0.82 for predicting no change", "least_change_taken_as_resolved": "0.45 eV"}}}, "warnings": ["Nothing tests how far the two crystals would react in time, or whether this interface could be grown. Other faces, endings or oxygen contents can give very different values."], "caution": "Some of these results are doubtful; see the notes after them.", "substrate": {"formula": "LaNi2", "space_group": "Fd-3m", "lattice_lengths_A": [7.277, 7.277, 7.277], "face": "(111)", "cells_in_the_ending": 1, "outer_planes_before_relaxing": "Ni, La at 0.5 Å, Ni₃ at 2.1 Å", "on_the_relaxed_bare_face": "each element's outermost atom lies at a depth of 0.0 Å for La and 0.6 Å for Ni", "bare_work_function_eV": 3.17}, "film": {"formula": "Pt", "space_group": "Fm-3m", "lattice_lengths_A": [3.935, 3.935, 3.935], "face": "(111)", "cells_in_the_ending": 1, "outer_planes_before_relaxing": "Pt, Pt at 2.3 Å", "note": "The lattice lengths are the unstrained crystal's, and the bare levels the strained film's.", "bare_work_function_eV": 5.77}, "fit": "13 cells of Pt(111) on 4 of LaNi₂(111), with [13-4] along [10-1], in 91.7 Å² and 150 atoms; the film is strained by +2.6% and +2.6% in the plane and −3.1% along its normal", "values": {"work_of_separation_J_per_m2": null, "shortest_distance_across_A": 2.48, "contact_potential_eV": 2.6}, "standard_errors": {}, "definitions": {"work_of_separation_J_per_m2": "The energy to part the interface into two relaxed slabs, with the film still strained.", "shortest_distance_across_A": "The shortest distance between an atom of the substrate and one of the film.", "contact_potential_eV": "The film's work function less the substrate's, on the bare faces that join."}, "search": ["LaNi₂ ends, before relaxing and in one cell of its face, in Ni, La at 0.5 Å, Ni₃ at 2.1 Å"], "other_endings": ["with LaNi₂ ending in La, Ni₃ at 1.6 Å, the search's own cells rank 0.87 J/m² behind in the same DFT, and that pair was taken no further"], "bonding": "shortest distance across 2.48 Å (Pt–Ni, the film's atom first); contacts within 1.17 times their covalent radii and 0.7 Å of both atoms' shortest: Pt–Ni 13.1 per nm² at 2.48–2.64 Å, Pt–La 22.9 per nm² at 2.75–3.23 Å", "structure": {"cell_A": [[10.291, 0.0, 0.0], [-5.145, 8.912, 0.0], [0.0, 0.0, 38.4]], "symbols": "La Ni Ni Ni La Ni La Ni Ni Ni La Ni La Ni Ni Ni La Ni La Ni Ni Ni La Ni La Ni Ni Ni La Ni La Ni Ni Ni La Ni La Ni Ni Ni La Ni La Ni Ni Ni La Ni La Ni Ni Ni La Ni La Ni Ni Ni La Ni La Ni Ni Ni La Ni La Ni Ni Ni La Ni Pt Pt Pt Pt Pt Pt Pt Pt Pt Pt Pt Pt Pt Pt Pt Pt Pt Pt Pt Pt Pt Pt Pt Pt Pt Pt Pt Pt Pt Pt Pt Pt Pt Pt Pt Pt Pt Pt Pt Pt Pt Pt Pt Pt Pt Pt Pt Pt Pt Pt Pt Pt Pt Pt Pt Pt Pt Pt Pt Pt Pt Pt Pt Pt Pt Pt Pt Pt Pt Pt Pt Pt Pt Pt Pt Pt Pt Pt", "substrate_atoms": 72, "positions_from_the_learned_potential_A": [[0.01, 0.01, 6.76], [1.28, 2.24, 8.28], [-1.26, 2.24, 8.28], [-2.56, 8.89, 8.28], [-5.14, 8.91, 9.86], [0.0, 2.97, 10.37], [2.57, 1.48, 10.88], [-1.29, 3.71, 12.44], [1.29, 3.71, 12.44], [0.0, 1.49, 12.44], [2.59, 1.47, 14.03], [-5.13, 8.9, 14.45], [-0.0, 2.97, 15.12], [3.89, 0.74, 16.57], [1.28, 0.73, 16.51], [2.57, 3.06, 16.49], [0.0, 2.97, 18.42], [2.56, 1.61, 18.32], [-2.56, 4.47, 6.76], [-1.3, 6.7, 8.28], [-3.83, 6.69, 8.28], [0.01, 4.44, 8.28], [-2.57, 4.45, 9.86], [-2.57, 7.42, 10.37], [0.0, 5.94, 10.88], [-3.86, 8.17, 12.44], [-1.29, 8.17, 12.44], [-2.57, 5.94, 12.44], [0.0, 5.97, 14.03], [7.7, 4.45, 14.45], [-2.57, 7.42, 15.25], [1.3, 5.21, 16.51], [-1.36, 5.16, 16.49], [-0.01, 7.47, 16.57], [-2.67, 7.44, 18.73], [-0.1, 5.87, 18.31], [5.16, 0.01, 6.76], [6.42, 2.24, 8.28], [3.89, 2.24, 8.28], [2.59, 8.89, 8.28], [0.01, 8.91, 9.86], [5.15, 2.97, 10.37], [7.72, 1.48, 10.88], [3.86, 3.71, 12.44], [6.43, 3.71, 12.44], [5.15, 1.49, 12.44], [7.69, 1.48, 14.03], [5.15, 0.0, 14.48], [5.13, 2.97, 15.25], [9.07, 0.71, 16.49], [6.4, 0.72, 16.57], [7.7, 2.99, 16.51], [5.2, 3.06, 18.74], [7.83, 1.44, 18.32], [2.59, 4.47, 6.76], [3.85, 6.7, 8.28], [1.31, 6.69, 8.28], [5.16, 4.44, 8.28], [2.58, 4.45, 9.86], [2.58, 7.42, 10.37], [5.15, 5.94, 10.88], [1.29, 8.17, 12.44], [3.86, 8.17, 12.44], [2.57, 5.94, 12.44], [5.15, 5.94, 14.04], [2.58, 4.48, 14.45], [2.58, 7.44, 15.25], [6.44, 5.18, 16.55], [3.83, 5.2, 16.55], [5.16, 7.46, 16.56], [2.62, 7.34, 18.73], [5.14, 5.95, 18.42], [1.18, 4.13, 31.64], [1.58, 2.53, 29.43], [0.79, 5.73, 27.25], [1.19, 4.13, 25.07], [1.78, 2.4, 22.97], [2.66, 3.06, 20.46], [-0.8, 6.19, 31.64], [-0.4, 4.59, 29.43], [-1.19, 7.78, 27.25], [-0.82, 6.25, 25.1], [-0.39, 4.82, 22.97], [1.21, 5.24, 20.39], [-1.59, 3.45, 31.64], [9.1, 1.84, 29.43], [-1.98, 5.04, 27.25], [-1.59, 3.45, 25.07], [8.9, 1.73, 22.97], [0.0, 2.98, 21.19], [-2.77, 8.24, 31.64], [-2.38, 6.64, 29.43], [1.97, 0.93, 27.25], [-2.79, 8.25, 25.03], [-2.41, 6.71, 22.7], [-0.08, 7.46, 20.21], [6.72, 5.5, 31.64], [7.12, 3.9, 29.43], [-3.96, 7.1, 27.25], [6.73, 5.52, 25.06], [7.15, 3.96, 22.83], [-1.4, 5.24, 20.46], [5.93, 2.76, 31.64], [6.33, 1.16, 29.43], [5.54, 4.36, 27.25], [5.94, 2.77, 25.03], [6.24, 1.17, 22.8], [7.72, 2.89, 20.41], [0.39, 1.39, 31.64], [-4.36, 8.7, 29.43], [-0.0, 2.98, 27.25], [0.38, 1.38, 25.07], [-4.42, 8.69, 22.83], [1.36, 0.8, 20.41], [4.75, 7.56, 31.64], [5.14, 5.96, 29.43], [9.49, 0.24, 27.25], [4.72, 7.55, 25.06], [5.14, 5.96, 22.87], [5.31, 7.43, 20.53], [3.95, 4.82, 31.64], [4.35, 3.21, 29.43], [3.56, 6.41, 27.25], [3.96, 4.8, 25.06], [4.43, 3.21, 22.7], [6.35, 5.07, 20.53], [3.16, 2.07, 31.64], [3.56, 0.47, 29.43], [2.77, 3.67, 27.25], [3.22, 2.06, 25.1], [3.6, 0.4, 22.79], [3.93, 0.81, 20.21], [7.91, 0.7, 31.64], [3.16, 8.01, 29.43], [7.52, 2.3, 27.25], [7.87, 0.65, 25.1], [3.11, 7.95, 22.7], [9.04, 0.64, 20.46], [1.98, 6.87, 31.64], [2.37, 5.27, 29.43], [1.58, 8.47, 27.25], [1.98, 6.86, 25.03], [2.41, 5.22, 22.83], [3.79, 5.35, 20.53], [5.14, 0.02, 31.64], [0.39, 7.33, 29.43], [4.74, 1.61, 27.25], [5.14, 0.01, 25.08], [0.43, 7.41, 22.79], [6.46, 0.66, 20.23]], "relaxed_positions_A": [[0.01, 0.01, 6.76], [1.28, 2.24, 8.28], [-1.26, 2.24, 8.28], [-2.56, 8.89, 8.28], [-5.14, 8.91, 9.86], [0.0, 2.97, 10.37], [2.57, 1.48, 10.88], [-1.29, 3.71, 12.44], [1.29, 3.71, 12.44], [0.0, 1.49, 12.44], [2.6, 1.47, 14.04], [-5.13, 8.91, 14.48], [-0.01, 2.98, 15.11], [3.91, 0.72, 16.58], [1.26, 0.73, 16.54], [2.56, 3.06, 16.52], [-0.02, 2.98, 18.43], [2.57, 1.58, 18.33], [-2.56, 4.47, 6.76], [-1.3, 6.7, 8.28], [-3.83, 6.69, 8.28], [0.01, 4.44, 8.28], [-2.57, 4.45, 9.86], [-2.57, 7.42, 10.37], [0.0, 5.94, 10.88], [-3.86, 8.17, 12.44], [-1.29, 8.17, 12.44], [-2.57, 5.94, 12.44], [-0.0, 5.97, 14.04], [7.7, 4.45, 14.48], [-2.58, 7.43, 15.24], [1.31, 5.2, 16.54], [-1.37, 5.16, 16.52], [-0.01, 7.48, 16.59], [-2.65, 7.4, 18.74], [-0.1, 5.89, 18.34], [5.16, 0.01, 6.76], [6.42, 2.24, 8.28], [3.89, 2.24, 8.28], [2.59, 8.89, 8.28], [0.01, 8.91, 9.86], [5.15, 2.97, 10.37], [7.72, 1.48, 10.88], [3.86, 3.71, 12.44], [6.43, 3.71, 12.44], [5.15, 1.49, 12.44], [7.7, 1.47, 14.04], [5.14, -0.0, 14.5], [5.13, 2.97, 15.24], [9.07, 0.7, 16.52], [6.38, 0.71, 16.58], [7.7, 2.99, 16.54], [5.17, 3.04, 18.73], [7.79, 1.44, 18.34], [2.59, 4.47, 6.76], [3.85, 6.7, 8.28], [1.31, 6.69, 8.28], [5.16, 4.44, 8.28], [2.58, 4.45, 9.86], [2.58, 7.42, 10.37], [5.15, 5.94, 10.88], [1.29, 8.17, 12.44], [3.86, 8.17, 12.44], [2.57, 5.94, 12.44], [5.15, 5.94, 14.03], [2.57, 4.47, 14.48], [2.57, 7.43, 15.25], [6.45, 5.17, 16.56], [3.82, 5.19, 16.56], [5.15, 7.46, 16.56], [2.63, 7.37, 18.75], [5.14, 5.95, 18.4], [1.2, 4.14, 31.64], [1.59, 2.54, 29.42], [0.8, 5.73, 27.25], [1.21, 4.12, 25.08], [1.79, 2.39, 22.97], [2.66, 3.03, 20.48], [-0.78, 6.19, 31.64], [-0.39, 4.59, 29.42], [-1.18, 7.79, 27.25], [-0.81, 6.25, 25.11], [-0.34, 4.81, 22.99], [1.23, 5.24, 20.4], [-1.57, 3.45, 31.64], [9.11, 1.85, 29.42], [-1.97, 5.05, 27.25], [-1.56, 3.46, 25.07], [8.93, 1.74, 22.98], [0.0, 2.98, 21.18], [-2.76, 8.25, 31.64], [-2.36, 6.65, 29.42], [1.99, 0.93, 27.25], [-2.79, 8.26, 25.04], [-2.39, 6.7, 22.77], [-0.03, 7.46, 20.27], [6.74, 5.51, 31.64], [7.14, 3.91, 29.42], [-3.95, 7.1, 27.25], [6.74, 5.52, 25.07], [7.19, 3.96, 22.84], [-1.39, 5.28, 20.56], [5.95, 2.77, 31.64], [6.34, 1.16, 29.42], [5.55, 4.36, 27.25], [5.97, 2.78, 25.05], [6.28, 1.18, 22.85], [7.73, 2.9, 20.41], [0.41, 1.4, 31.64], [-4.34, 8.71, 29.42], [0.01, 2.99, 27.25], [0.4, 1.39, 25.07], [-4.41, 8.71, 22.83], [1.31, 0.78, 20.35], [4.76, 7.57, 31.64], [5.16, 5.96, 29.42], [9.51, 0.25, 27.25], [4.74, 7.55, 25.06], [5.16, 5.94, 22.85], [5.28, 7.41, 20.53], [3.97, 4.82, 31.64], [4.36, 3.22, 29.42], [3.57, 6.42, 27.25], [3.99, 4.81, 25.07], [4.43, 3.21, 22.74], [6.36, 5.08, 20.48], [3.18, 2.08, 31.64], [3.57, 0.48, 29.42], [2.78, 3.68, 27.25], [3.25, 2.08, 25.11], [3.63, 0.41, 22.86], [3.88, 0.76, 20.28], [7.93, 0.71, 31.64], [3.18, 8.02, 29.42], [7.53, 2.31, 27.25], [7.89, 0.65, 25.11], [3.14, 7.94, 22.75], [8.98, 0.61, 20.51], [1.99, 6.88, 31.64], [2.39, 5.28, 29.42], [1.59, 8.48, 27.25], [2.0, 6.85, 25.04], [2.42, 5.19, 22.84], [3.8, 5.31, 20.5], [5.16, 0.02, 31.64], [0.41, 7.33, 29.42], [4.76, 1.62, 27.25], [5.16, 0.03, 25.09], [0.45, 7.4, 22.85], [6.41, 0.71, 20.27]], "largest_force_eV_per_A": 0.047}, "notes_on_the_results": {"warnings": ["The joined cell has rearranged, moving an atom of Pt in Pt by 1.3 Å, and another search could end elsewhere.", "Alone, the slab of LaNi₂ has rearranged, moving an atom of La by 3.1 Å. Its bare levels are that slab's, and the work is measured against it.", "The method joins the film to the table's slab again only where under 0.5 J/m² of work is left, so this joined cell is the search's own, and may not be the lowest. A lower one would have a higher work, and could have another line-up and dipole.", "The comparison with measurements had each search's own bare slabs and joined cell, so it doesn't test a work that is found this way."], "why_null": "Values of work_of_separation_J_per_m2 that aren't known to be sound are left out."}, "run_times": ["structure search with the learned potential PET-MAD and D3 (150 atoms): 288 s on 16 vCPUs (AMD EPYC).", "r²SCAN+rVV10 relaxation of a slab in our DFT code, 3 runs (72 to 150 atoms): 593 to 4,352 s each on 16 vCPUs (AMD EPYC).", "r²SCAN+rVV10 single point of a slab in our DFT code (150 atoms): 1,096 s on 60 vCPUs (AMD EPYC).", "r²SCAN+rVV10 single point of a slab in our DFT code, 2 runs (72 atoms): 786 to 1,114 s each on 16 vCPUs (AMD EPYC).", "r²SCAN+rVV10 relaxation of a slab in our DFT code, 2 runs (78 to 150 atoms): 66 to 667 s each on 16 vCPUs (AMD EPYC).", "r²SCAN+rVV10 single point of a slab in our DFT code, 2 runs (78 to 150 atoms): 68 to 972 s each on 16 vCPUs (AMD EPYC, Intel Xeon).", "r²SCAN+rVV10 single point of the table's slab in our DFT code (72 atoms): 684 s on 16 vCPUs (AMD EPYC)."]}